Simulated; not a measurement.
{"formula": "Sr2Au3Ga2", "space_group": "Cmcm", "property": "Bader charges", "method": {"name": "r²SCAN, with Bader's analysis of the density", "program": "our DFT code", "known_error": "In our tests on over 100 crystals, our DFT code's and VASP's mean charges of an element differed by 0.01 e in the median, and by about 0.3 e at most, in perchlorates, where our DFT code's match a calculation with all the electrons."}, "notes": ["Sites are numbered by element in the order of the structure's list, and are given only where an element's atoms differ by 0.05 e or more.", "A Bader charge is not an oxidation state: in a salt it's usually smaller, and in an alloy it also counts how the atoms share the space.", "Our own script averages the atoms' charges, and gives any maximum of the density on a bond between two like atoms of a non-metal or metalloid to those atoms.", "Electrons between the atoms, as in an electride, count as an atom's unless the density has a maximum there.", "The values leave out spin–orbit coupling."], "structure": {"cell": {"a": 4.379, "b": 19.802, "c": 7.514}, "sites": [["Sr", "4c", 0, 0.0544, 0.25], ["Sr", "4c", 0, 0.844, 0.25], ["Au", "4c", 0, 0.221, 0.25], ["Au", "8f", 0, 0.4344, 0.0568], ["Ga", "8f", 0, 0.3076, 0.5616]], "relaxed_in": "r²SCAN", "starting_structure": "a calculated one from the Alexandria database"}, "values": {"mean_charges_e": {"Sr": 1.42, "Au": -1.08, "Ga": 0.2}, "charges_of_unlike_sites_e": {"Sr1": 1.44, "Sr2": 1.39, "Au1": -1.21, "Au2": -1.01}, "mean_basin_volumes_Å3": {"Sr": 18.7, "Au": 29.6, "Ga": 18.3}}, "ground_state": {"method": "r²SCAN", "program": "our DFT code", "energy_above_hull_meV_per_atom": 12, "magnetic_order": "none"}, "run_times": {"this_property": ["Our DFT code, r²SCAN single point with Bader charges (14 atoms, 320 k-points): 22 s on 16 vCPUs (AMD EPYC)."]}}